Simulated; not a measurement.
{"formula": "PbSnTe2", "space_group": "R-3m", "property": "large polarons", "method": {"name": "r²SCAN+rVV10, by Fröhlich's model and Feynman's solution of it, from the band masses, the Born charges and the vibrations at Γ, with the response to a field in r²SCAN", "program": "dft", "known_error": "In our tests on six simple semiconductors and halides, the electrons' coupling lay within 20% of the value that follows from measurements in five (listed by Devreese, arXiv:cond-mat/0004497) and was half of it in CuCl (whose measured phonon we took from memory), and holes, edges of d or f bands and compounds of Pb, Bi or Po weren't tested."}, "notes": ["Spin–orbit coupling is left out. Where the edge is made of the p, d or f levels of Pb or Sn or Te, it can change a mass severalfold, and the other values change with the mass.", "Masses are in electron masses, at the polar phonons' energy from each band edge, and α is the Fröhlich coupling. The model leaves out short-range forces, which can trap a carrier whatever its α.", "Here k is in the reciprocal vectors of the cell that is given.", "The remaining notes are on the crystal's structure and ground state.", "Without spin–orbit coupling, the gap in r²SCAN+rVV10 of a compound of Pb, Bi or Po can be far wider than the real one, as it is in PbTe and Bi₂Te₃.", "With spin–orbit coupling a gap in r²SCAN+rVV10 is usually too narrow, so it needn't be nearer the real one than the gap without."], "caution": "Some of these results are doubtful; see the notes after them.", "values": {"electron_frohlich_coupling": null, "electron_polaron_binding_meV": null, "electron_polaron_mass_m_e": null, "hole_frohlich_coupling": null, "hole_polaron_binding_meV": null, "hole_polaron_mass_m_e": null, "mean_longitudinal_polar_phonon_meV": 15}, "structure": {"cell": {"a": 4.534, "c": 22.218}, "sites": [["Pb", "3a", 0, 0, 0], ["Sn", "3b", 0, 0, 0.5], ["Te", "6c", 0, 0, 0.2473]], "relaxed_in": "r²SCAN+rVV10", "starting_structure": "a calculated one from the Materials Project"}, "ground_state": {"method": "r²SCAN+rVV10", "program": "dft", "energy_above_hull_meV_per_atom": 5, "magnetic_order": "none"}, "notes_on_the_results": {"notes": ["ε∞ is 33.37 and ε₀ is too large to be sure of, and 1/ε∞ − 1/ε₀, as a mean over directions, is 0.0294. The longitudinal polar modes that screen most lie at about 14 meV.", "Electrons, at Γ: the conductivity mass is 0.14, and α uses ⟨√m⟩² = 0.15. Summed over the polar modes, α is 0.34, and with a mean phonon of 15 meV the length √(ħ/2mω) is 42.1 Å. The polaron is bound by 5.0 meV, and its mass is 0.15. None of these numbers for the electrons counts as a value, since in r²SCAN+rVV10 another valley at the zone-boundary point k = (0, 0.5, 1), or a flat stretch of the band, lies within 0.05 eV of their edge, and the model leaves that out.", "Holes, at the zone-boundary point k = (0, 0.5, 1): the conductivity mass is 0.066, and α uses ⟨√m⟩² = 0.075. Summed over the polar modes, α is 0.24, and with a mean phonon of 15 meV the length √(ħ/2mω) is 58.6 Å. The polaron is bound by 3.6 meV, and its mass is 0.069. With the band's anisotropy, the coupling is taken to add to the polaron's mass as α = 0.29 would in a round band. By direction and band, the masses run from about 0.046 to 0.27 or more, so one mass stands for them only roughly. None of these numbers for the holes counts as a value, since in r²SCAN+rVV10 another valley at Γ, or a flat stretch of the band, lies within 0.05 eV of their edge, and the model leaves that out.", "The lowest vibration at Γ, at 16 cm⁻¹, is too near zero to tell whether the crystal would distort.", "With so narrow a calculated gap, ε∞ and a light band's mass can be far off, and the polarons' values with them.", "Spin–orbit coupling closes the gap in r²SCAN+rVV10, so these values, which leave it out, may be far off."]}, "run_times": {"this_property": ["r²SCAN+rVV10 finite-difference Γ-point phonons with their ground state, 2 runs (4 atoms): 11 s (256 k-points) and 26 s (1,323 k-points) on 16 vCPUs (AMD EPYC).", "r²SCAN DFPT permittivity and Born charges with their ground state (4 atoms, 256 k-points, 1,372-point k-mesh for the density and further k-points of its own for the field's response): 2.9 min on 4 vCPUs (AMD EPYC).", "r²SCAN+rVV10 single point with band energies, 6 runs (4 atoms, 196 k-points): from 5 s (bands at 3 k-points) to 9 s (bands at 98 k-points) on 4 vCPUs (AMD EPYC), summing to 41 s.", "Together these used 24 vCPU-minutes."]}}